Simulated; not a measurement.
{"formula": "Sr4Sn2Se9", "space_group": "Pbam", "property": "band gap", "method": {"name": "HSE06, without phonons or spin–orbit coupling, but for the values that name the coupling", "program": "dft", "known_error": "In our tests on 150 semiconductors to which it gave 1 to 4 eV, HSE06 missed the measured gap by 0.3 eV on average, and was up to about 1 eV too narrow in ionic ones."}, "notes": ["HSE06's band edges were sought on its k-mesh, at points where the ground state's bands lie at or near their edges, and where its own levels pointed to a narrower gap. So a place that symmetry doesn't fix is usually taken from those bands, and is only rough.", "The change that spin–orbit coupling makes to the gap is from HSE06 made self-consistent with it.", "Coordinates of k are in the reciprocal axes of the conventional cell."], "structure": {"cell": {"a": 12.022, "b": 16.105, "c": 8.594}, "sites": [["Sr", "8i", 0.1133, 0.3273, 0.2477], ["Sr", "8i", 0.2451, 0.5729, 0.2514], ["Sn", "4g", 0.0873, 0.8234, 0], ["Sn", "4h", 0.049, 0.8941, 0.5], ["Se", "4e", 0, 0, 0.273], ["Se", "4g", 0.0399, 0.5692, 0], ["Se", "4g", 0.125, 0.1799, 0], ["Se", "4g", 0.2403, 0.9313, 0], ["Se", "4h", 0.0364, 0.5705, 0.5], ["Se", "4h", 0.1344, 0.1863, 0.5], ["Se", "4h", 0.2447, 0.4269, 0.5], ["Se", "8i", 0.1285, 0.7522, 0.2583]], "relaxed_in": "r²SCAN+rVV10", "starting_structure": "a measured one from the Crystallography Open Database"}, "values": {"band_gap_eV": 1.58, "gap_type": "direct", "valence_top_at": "near k = (0, 0.21, 0)", "conduction_bottom_at": "near k = (0, 0.21, 0)", "least_direct_gap_eV": 1.58, "band_gap_with_spin_orbit_eV": 1.54, "least_direct_gap_with_spin_orbit_eV": 1.54}, "ground_state": {"method": "r²SCAN+rVV10", "program": "dft", "energy_above_hull_meV_per_atom": 4, "band_gap_eV": 1.08, "band_gap_with_spin_orbit_eV": 1.05, "magnetic_order": "none"}, "run_times": {"this_property": ["HSE06 single point with band energies, 2 runs (60 atoms, 4 k-points): 1.8 min (bands at 2 k-points) and 2.1 min (bands at 3 k-points) on 32 vCPUs (AMD EPYC).", "HSE06+SOC single point with band energies (60 atoms, 4 k-points, bands at 3 k-points): 25 min on 32 vCPUs (AMD EPYC).", "Together these used 16 vCPU-hours."]}}